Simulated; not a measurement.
{"formula": "Si2ON2", "space_group": "Cmc2_1", "property": "the elastic constants, and the bulk, shear and Young's moduli", "method": {"name": "small strains, starting from the crystal as relaxed in BEEF-vdW", "program": "VASP 6.6.1", "run_in": "BEEF-vdW", "as_run": ["VASP strained the relaxed crystal, in BEEF-vdW."], "in_general": "The cell is strained slightly along each independent direction, its atoms are relaxed, and the elastic constants are read from the stresses, in the ground state's own method and magnetic order. The moduli are Hill's means for a dense polycrystal at 0 K. They say how a perfect crystal gives at first, and nothing of when it yields or breaks. Our DFT code, VASP or ABINIT gives the forces and stresses, and our own scripts fit the constants to them. Outside our DFT code they also relax the atoms, and they correct VASP's stress for its cutoff."}, "notes": ["VASP strained the relaxed crystal, in BEEF-vdW."], "structure": {"cell": {"a": 8.939, "b": 5.517, "c": 4.883}, "sites": [["Si", "8b", 0.1765, 0.1518, 0], ["O", "4a", 0, 0.2165, 0.0531], ["N", "8b", 0.2172, 0.1241, 0.6551]], "relaxed_in": "BEEF-vdW", "starting_structure": "a measured one from the Crystallography Open Database"}, "values": {"bulk_modulus_in_GPa": 125, "shear_modulus_in_GPa": 97, "Young's_modulus_in_GPa": 231}, "notes_on_the_results": {"notes": ["Elastic constants in GPa (atoms relaxed under strains of about 1%, x along a and y in the plane of a and b): C₁₁ = 300, C₁₂ = 70.6, C₁₃ = 46.6, C₂₂ = 230, C₂₃ = 25.4, C₃₃ = 323, C₄₄ = 137, C₅₅ = 61.4, C₆₆ = 74.2.", "A polycrystal, by Hill's mean: bulk modulus 125 GPa, shear modulus 96.6 GPa, Young's modulus 231 GPa, Poisson's ratio 0.19."]}, "run_times": {"this_calculation": ["The learned potential PET-OMat, finite-difference Hessian to precondition DFT's relaxation, 7 runs (10 atoms): 12 to 13 s each on 4 vCPUs (AMD EPYC), summing to 85 s.", "VASP, BEEF-vdW relaxation in a fixed cell for the elastic constants, 7 runs (10 atoms, 160 k-points): from 76 s (2 steps) to 4.4 min (4 steps) on 16 vCPUs, summing to 19 min.", "Together these used 5.3 vCPU-hours."]}}